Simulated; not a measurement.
{"formula": "CrGeS3", "space_group": "P2_1/m", "property": "refractive index and optical absorption", "method": {"name": "r²SCAN+rVV10 by independent particles, moved to HSE06's gap, without excitons, local fields, phonons or spin–orbit coupling", "program": "dft", "known_error": "We have no test on magnets, and in our tests on 54 other crystals with direct gaps over 1.2 eV, it missed the refractive index measured below the gap by 3% on average."}, "notes": ["In a magnet one shift for all transitions is crude, and those within an ion's own shell, which colour many such crystals, are missing. Local fields would lower the index and the absorption most for light polarised perpendicular to its layers. In our tests on four layered semiconductors, that index less the one within the layers was 0.2 to 0.6 too high, so a large birefringence may be half the real one, and a small one many times too small or of the wrong sign.", "HSE06 can open a false gap in a magnetic chalcogenide, pnictide or intermetallic compound of V, Cr, Fe, Co or Ni that is really a metal, or make a real gap far too wide: in one of our tests three times the measured one.", "The onsets share the error of HSE06's gap. In our tests on 44 magnetic insulators of 3d metals, HSE06 missed the measured gap, mostly an edge of absorption, by 0.7 eV on average, and was usually too wide.", "The remaining notes are on the crystal's structure and ground state.", "r²SCAN+rVV10 can choose the wrong magnetic order, or give one to a crystal that really has none."], "caution": "The crystal's structure or ground state is in some doubt; see the notes after the results.", "structure": {"cell": {"a": 6.154, "b": 3.502, "c": 8.703, "beta": 91.22}, "sites": [["Cr", "2e", 0.0748, 0.25, 0.1621], ["Ge", "2e", 0.4291, 0.25, 0.7968], ["S", "2e", 0.081, 0.25, 0.6901], ["S", "2e", 0.3929, 0.25, 0.3286], ["S", "2e", 0.7599, 0.25, 0.99]], "relaxed_in": "r²SCAN+rVV10", "starting_structure": "a calculated one from the Alexandria database"}, "values": {"refractive_index_at_long_wavelengths": 3.5, "electronic_permittivity": 12.3, "refractive_index_at_589_nm": 4.94, "refractive_index_at_589_nm_by_polarisation": {"along c": 4.06, "along b": 5.09, "along a": 5.56}, "birefringence_at_long_wavelengths": 0.49, "birefringence_at_589_nm": 1.5, "abbe_number": null, "onset_of_direct_absorption_at_1_per_μm_eV": 1.32, "onset_above_band_gap_eV": 0.89, "onset_of_direct_absorption_at_10_per_μm_eV": 1.57, "direct_absorption_at_589_nm_per_μm": 12, "efficiency_of_an_ideal_solar_cell_0.5_μm_thick_by_direct_absorption_percent": 5.4}, "ground_state": {"method": "r²SCAN+rVV10", "program": "dft", "energy_above_hull_meV_per_atom": 46, "magnetic_order": "antiferromagnetic"}, "notes_on_the_results": {"notes": ["Every transition is moved up by 0.46 eV, which makes the least direct gap 1.32 eV, as in HSE06. The band gap in HSE06 is 0.43 eV, and without phonons nothing is absorbed between the two.", "The transition across r²SCAN+rVV10's least direct gap is weak: its Kane energy 2|p|²/m is 0.17 eV, as a mean over polarisations. Several states lie at each end, and the Kane energy is summed over those at one end. The first transition at that point whose mean Kane energy is 1 eV or more lies 0.93 eV higher.", "Some polarisation reaches 1 per μm at 1.32 eV, and at 1.45 eV all of them do, a spread of 0.13 eV. The first polarisation lies along b and the last at 17° from a, 90° apart.", "Up to 8 eV, the mean ε₂, smoothed by 0.1 eV, has peaks of 7.0 at 1.7 eV, 19 at 2.5 eV, 12 at 3.2 eV and 10 at 4.4 eV.", "Light of 589 nm lies above the direct gap, so the index there is the real part of a complex one, which we haven't tested and which can change fast with the wavelength. The mean index doesn't rise from 656 nm to 486, where it is 3.63 and 3.52, so it has no Abbe number.", "Sunlight (AM1.5G) offers 66.8 mA/cm² above the band gap of 0.43 eV, of which a film 500 nm thick on a mirror, with no reflection at its front, absorbs 34.8 by direct transitions. With only the radiative loss of a perfect absorber with that gap, a film's efficiency would be 5.4%. With so indirect a gap a real film also absorbs with a phonon's help, as silicon does, and could be far more efficient.", "The remaining notes are on the crystal's structure and ground state.", "Another structure of this formula, one built by analogy with a form of CrGeTe₃, in space group R-3, lies 17 meV per atom below the crystal.", "Against the structure on which the magnetic orders were first compared, the lowest one's relaxation strains the crystal by up to 1.3% and shifts atoms by up to 0.08 Å.", "Calculated moments can open a gap as narrow as this crystal's in one that is really a metal, as r²SCAN's do in TaSe₂, though a real gap may also be wider."]}, "run_times": {"this_property": ["HSE06 single point with band energies, 2 runs (20 atoms, 18 k-points, bands at 10 k-points, spin-polarised): 56 to 66 s each on 16 vCPUs (AMD EPYC).", "PBEsol+U single point, 6 runs (20 atoms, 8 k-points, spin-polarised): 8 to 13 s each on 4 vCPUs (AMD EPYC), summing to 65 s.", "PBEsol+U search for the lowest filling of the orbitals (20 atoms, 8 k-points, spin-polarised, light settings): 23 s on 4 vCPUs (AMD EPYC).", "r²SCAN+rVV10 single point with independent-particle optics (20 atoms, 108 k-points, 54-point k-mesh for the optics, 186 bands, k·p interpolation between the k-points, spin-polarised): 76 s on 16 vCPUs (AMD EPYC).", "r²SCAN+rVV10 single point with independent-particle optics (20 atoms, 108 k-points, 1 k-point for the optics, 48 empty bands, spin-polarised): 54 s on 16 vCPUs (AMD EPYC).", "Together these used 73 vCPU-minutes."]}}